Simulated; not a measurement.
{"formula": "HgZn3Se4", "space_group": "Pmn2_1", "property": "band gap's change with temperature", "method": {"name": "the non-adiabatic theory of Allen, Heine and Cardona, with r²SCAN's electrons and harmonic phonons from displaced atoms in a supercell, and a learned potential's thermal expansion", "program": "VASP 6.6.1, with our DFT code for the Born charges, the electronic permittivity and the expansion's effect on the gap; UPET 0.3.1 for the learned potentials; phonopy 4.13.0 to test the phonons; and our own scripts for the force constants, the longest polar waves, Fröhlich's estimate and the expansion", "known_error": "In our tests on tetrahedral group IV, III–V and II–VI semiconductors, 12 slopes near 300 K were typically 12% off measurement, mostly too gentle, and 15 zero-point shifts 40% off (most against the values in Miglio et al., arXiv:2011.12765), mostly too large in size, but other crystals may err far more: in LiH the method missed nearly all of the gap's measured fall from 0 to 300 K."}, "notes": ["Each shift, and each change of the cell, is from the static crystal, whose atoms are at rest. A band edge's shift is positive upward in energy. The edges' wave vectors are the ground state's, and a real or warm crystal may order its valleys otherwise. Excitons, spin–orbit coupling and the phonons' anharmonicity are left out.", "The thermal expansion is by the quasi-harmonic approximation to first order, in the learned potential PET-OMAD, on a structure that the potential relaxed and DFT didn't. Its strains are put on the cell that is given, and DFT gives their effect on the gap.", "Such potentials' expansions are typically 10 to 20% off measurement, and sometimes far more, and they often err on which axis expands more.", "The phonons were calculated in one supercell, of 64 atoms and with one wave vector for its electrons, and interpolated to a mesh of 10×10×12, with a correction for longer polar waves.", "The interpolation has the atoms' dipoles but not their quadrupoles, which overstates the piezoelectric coupling to sound, and can steepen the gap's fall by a few hundredths of a meV/K.", "With Hg, spin–orbit coupling can change an edge and its shift.", "The vibrations are calculated without rVV10, in the cell that was relaxed with it.", "The real gap of some compounds of Hg widens with warming. If this is such a crystal, even the slope's sign may be wrong. After our tests, and with our DFT code, this method gave PbTe +0.03 meV/K in all and −0.08 at a fixed lattice, against a measured +0.3 to +0.5 (quoted in arXiv:1809.02643).", "Fröhlich's binding, αħω, is what the field of the polar phonons alone would give a carrier at its band edge, and is only for comparison. Its mass is the square of the mean of √m over directions and over the edge's bands, a polar phonon's energy from the edge.", "The gap at 300 K is the ground state's gap without spin–orbit coupling plus the shift, so it has that gap's error.", "The remaining notes are on the crystal's structure and ground state.", "Without spin–orbit coupling, a narrow gap in r²SCAN+rVV10 of a compound of Sb, Te, Hg or Tl can be too wide as well as too narrow."], "structure": {"cell": {"a": 8.127, "b": 7.031, "c": 6.69}, "sites": [["Hg", "2a", 0, 0.1651, 0], ["Zn", "2a", 0, 0.8261, 0.4948], ["Zn", "4b", 0.2495, 0.3357, 0.4927], ["Se", "2a", 0, 0.161, 0.3953], ["Se", "2a", 0, 0.8109, 0.86], ["Se", "4b", 0.2364, 0.6579, 0.3583]], "relaxed_in": "r²SCAN+rVV10", "starting_structure": "a calculated one from the Alexandria database"}, "values": {"slope_at_300_K_meV_per_K": -0.22, "zero_point_shift_meV": -61, "shift_at_300_K_meV": -102, "change_from_0_to_300_K_meV": -41, "band_gap_at_300_K_in_r²SCAN+rVV10_eV": 1.02, "by_vibrations_at_a_fixed_lattice": {"slope_at_300_K_meV_per_K": -0.19, "zero_point_shift_meV": -49, "shift_at_300_K_meV": -89}, "by_thermal_expansion": {"slope_at_300_K_meV_per_K": -0.03, "zero_point_shift_meV": -11, "shift_at_300_K_meV": -13}, "valence_edge_at_a_fixed_lattice": {"at": "Γ", "slope_at_300_K_meV_per_K": 0.11, "zero_point_shift_meV": 29, "shift_at_300_K_meV": 52}, "conduction_edge_at_a_fixed_lattice": {"at": "Γ", "slope_at_300_K_meV_per_K": -0.08, "zero_point_shift_meV": -20, "shift_at_300_K_meV": -37}, "frohlich_coupling": {"hole": 0.94, "electron": 0.4}, "frohlich_binding_meV": {"hole": 22, "electron": 9}, "frohlich_mass_m_e": {"hole": 0.55, "electron": 0.1}, "mean_electronic_permittivity": 7.2, "mean_static_permittivity": 11.2, "mean_polar_phonon_meV": 23, "mean_phonon_meV": 18, "rms_displacement_along_one_axis_pm": {"Zn": {"0 K": 4.9, "300 K": 12.0}, "Se": {"0 K": 4.3, "300 K": 10.5}, "Hg": {"0 K": 4.4, "300 K": 15.0}}, "volume_change_in_a_learned_potential_percent": {"0 K": 0.38, "300 K": 0.62}, "axes_change_at_300_K_in_a_learned_potential_percent": {"a": 0.34, "b": 0.17, "c": 0.11}}, "ground_state": {"method": "r²SCAN+rVV10", "program": "our DFT code", "energy_above_hull_meV_per_atom": 15, "band_gap_eV": 1.12, "band_gap_with_spin_orbit_eV": 1.02, "magnetic_order": "none"}, "notes_on_the_results": {"notes": ["A second learned potential, PET-MAD, gives its own expansion, likewise of a structure that it relaxed, which moves the gap by −12 meV at 0 K and −22 meV at 300 K, with a slope of −0.062 meV/K.", "Halving that mesh moves the shifts at 0 and 300 K by 17 and 10 meV, and the slope by 0.03 meV/K.", "In VASP's runs for the vibrations, the gap between the wave vectors of the ground state's edges is 1.16 eV before any shift."]}, "run_times": {"this_property": ["Our DFT code, r²SCAN single point (16 atoms, 72 k-points): 20 s on 4 vCPUs (AMD EPYC).", "Our DFT code, r²SCAN DFPT permittivity and Born charges with their ground state (16 atoms, 72 k-points, 294-point k-mesh for the density and further k-points of its own for the field's response): 3.8 min on 16 vCPUs (AMD EPYC).", "The learned potential PET-OMAD, relaxation, and quasi-harmonic phonons in supercells (16-atom unit cell): 3.0 min on 4 vCPUs (AMD EPYC).", "Our DFT code, r²SCAN+rVV10 single point, 7 runs (16 atoms, 96 k-points): 43 to 77 s each on 4 vCPUs (Intel Xeon), summing to 6.2 min.", "Our DFT code, r²SCAN+rVV10 single point with band energies, 7 runs (16 atoms, 36 k-points, bands at 30 k-points): 13 to 25 s each on 16 vCPUs (Intel Xeon), summing to 2.0 min.", "The learned potential PET-MAD, relaxation, and quasi-harmonic phonons in supercells (16-atom unit cell): 4.2 min on 4 vCPUs (AMD EPYC)."]}}